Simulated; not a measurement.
{"molecule": "Ni(O2CH)2", "what": "How bis(formato)nickel ionises, takes up an electron and breaks into ions, in the gas", "formula": "C2H2NiO4", "ligands": {"O2CH": "formato"}, "about": "Each species is calculated as one molecule in vacuum, in its lowest form found. Molecules are chosen to fill series, and some have never been made.", "series": ["The ions of M(O2CH)2, in the gas", "The ions of NiX2, in the gas", "Ions by the loss of O2CH from M(O2CH)2, in the gas", "Ions by the loss of X from NiX2, in the gas"], "method": {"program": "PySCF 2.15.1, with density fitting. Our own code converges most of its orbitals, by direct minimisation, moves the atoms, and does some of its sums in a faster order.", "structures": "Relaxed in ωB97X-D3(BJ) and def2-TZVP (def2-SVP on C and H past 12 atoms), with core potentials beyond Kr, and with diffuse s and p functions for an anion. Differences of its forces gave the harmonic vibrations. Hirshfeld's charges and spins rest on spherical, spin-restricted Hartree–Fock atoms in their ground configurations, with fractional fillings.", "search": "A neutral's shapes, conformers and spins were searched with the learned potential OrbMol-v2, and then with DFT. Each ion was relaxed in its likely spins, first in def2-SVP, from the neutral's structure, from forms that the potential proposed and, with up to 8 atoms, from stretched and bent ones. It's the lowest form that any start reached, even if its bonds changed. Other isomers weren't searched for, and may lie lower.", "energies": "Differences of single points on those structures, with all electrons and scalar relativity (X2C), in x2c-TZVPPall with diffuse s, p and d functions (on H, x2c-TZVPall with a diffuse s). Each electronic state is the lowest found in ωB97X-D3(BJ), and the other methods start from it. Open shells are unrestricted, and so is a singlet where that was found to lower it. The main method is ωB97M-V, whose VV10 term is added after convergence, and B2GP-PLYP is a double hybrid. Each species has the spin that is lowest in ωB97M-V, unless all three other functionals put another lower. PBE0, and r²SCAN more so, tend to spread a hole or an extra electron too widely, which makes such ions too stable. An anion counts only if it holds its electron, in ωB97M-V and at its own structure, since the energy of one that doesn't depends on the basis.", "CCSD(T)": "On BHandHLYP's determinant of the same state, in x2c-QZVPPall with diffuse s to f functions (on H, x2c-TZVPPall with diffuse s and p). The empty orbitals are cut to the natural ones with fillings over about 10⁻⁴, and MP2 adds the rest. The valence is correlated, with the outer core of groups 1 to 12 and the filled d shell of groups 13 and 14. It isn't extrapolated to a complete basis.", "shared_terms": "Every method's value includes the same spin–orbit shift, from two-component X2C with Boettger's screening, in a split-valence basis, with 30% exact and 70% non-collinear Slater exchange, whose spin part is scaled where a transition metal's spin would otherwise change. In tests that scaling itself lowered a state by up to 0.14 eV (2% of an ionisation energy), and which states had it isn't recorded. The shift can also miss much of a degenerate level's lowering, which matters most in small radicals of heavy metals. Adiabatic values and thresholds are for 0 K, with the same unscaled zero-point energies. Vertical ones have none. An affinity is positive where the anion lies below the neutral.", "neutrals_whose_search_was_refined_in_PBE0-D3(BJ)_in_dft": ["O2CH"]}, "checks_against_measurements": ["On 24 measured vertical ionisation energies of transition metals' compounds (d⁰ and d¹⁰ halides and oxides, metallocenes and two carbonyls), ωB97M-V is off by a mean of 0.22 eV (2.3%), which passes the limit of 5% that was set beforehand, as do its trends. It had no case like this one, so this counts as unchecked.", "On 23 measured adiabatic ionisation energies of transition metals' compounds (small oxides, carbonyls, Cp compounds and three monofluorides), ωB97M-V is off by a mean of 0.22 eV (2.9%), which passes the limit of 5% that was set beforehand, as do its trends. It had no case like this one, so this counts as unchecked.", "On 36 measured adiabatic electron affinities of transition metals' compounds (mostly oxides and carbonyls, with only two halides), ωB97M-V is off by a mean of 0.20 eV (9.8%), which passes the limit of 12% that was set beforehand, as do its trends. It had no case like this one, so this counts as unchecked.", "On 14 measured vertical detachment energies (two thirds of them of metal halides' closed-shell anions), ωB97M-V is off by a mean of 0.13 eV (2.7%), but that is too few to judge. It gave no value for 1 more. Its mean signed error is -2.0%, and its largest is 0.22 eV. Its differences between related molecules are 17% off, and 5 of the 5 that are clearly not zero have the right sign. The other methods' mean errors are PBE0-D3(BJ) 11.1% on 14, r²SCAN-D4 15.0% on 14, B2GP-PLYP-D3(BJ) 5.4% on 14, CCSD(T) 1.2% on 14.", "On 16 measured thresholds of dissociative ionisation (of halomethanes, three hydrides and three carbonyls), ωB97M-V is off by a mean of 0.25 eV (2.1%), which passes the limit of 3% that was set beforehand, as do its trends. It had no case like this one, so this counts as unchecked.", "Vertical affinities and the other thresholds have no check of their own."], "check_of_the_search": "120 of these molecules, of up to 25 atoms, were drawn at random and calculated again from other starts, with twice the search. Of 63 main-group ones, 59 kept their ionisation energies and adiabatic affinity within 0.05 eV (about 0.5% of an ionisation energy), and in 1 a value changed by over 0.2 eV or only one search found the ion. Of 57 with a transition metal, 54 kept their ionisation energies and adiabatic affinity within 0.05 eV (about 0.5% of an ionisation energy), and in none a value changed by over 0.2 eV or only one search found the ion.", "check_in_a_second_code": "Psi4 1.11 repeated ωB97M-V's single points for 56 small molecules drawn at random, from its own first guess and with no search for the electronic state. Of 99 adiabatic ionisation energies and affinities, 88 agree within 0.02 eV (about 0.2% of an ionisation energy, or 1% of an affinity), and 9 differ by over 0.1 eV. In 8 of those Psi4's total energies are the higher, as they would be if it stopped in a higher state. The median difference is 0.3 meV. ", "doubts": ["Some of these results are doubtful; see the notes after them."], "ionisation": {"vertical_ionisation_energy": {"eV": {"ωB97M-V": 10.87, "PBE0-D3(BJ)": 10.57, "r²SCAN-D4": 10.07, "B2GP-PLYP-D3(BJ)": 11.38, "CCSD(T)": 11.1}, "agreement": "They agree on its sign, and span 1.31 eV (12% of ωB97M-V's).", "of_which_eV": {"spin–orbit": -0.01}}, "adiabatic_ionisation_energy": {"eV": {"ωB97M-V": 9.89, "PBE0-D3(BJ)": 9.67, "r²SCAN-D4": 9.12, "B2GP-PLYP-D3(BJ)": 9.9, "CCSD(T)": 9.77}, "agreement": "They agree on its sign, and span 0.78 eV (8% of ωB97M-V's).", "of_which_eV": {"zero-point": 0.02, "spin–orbit": -0.01}}, "the_ion's_relaxation_from_the_neutral's_structure_in_ωB97M-V_eV": -1.0, "the_orbital_that_is_emptied_in_ωB97M-V": {"percent_on": {"Ni 3d": 92, "O 2p": 8}, "rms_radius_Å": 0.9, "without_that_electron_it_is_a": "quartet"}}, "attachment": {"vertical_electron_affinity": {"eV": {"ωB97M-V": 1.1, "PBE0-D3(BJ)": 1.03, "r²SCAN-D4": 1.02, "B2GP-PLYP-D3(BJ)": 1.54, "CCSD(T)": 1.25}, "agreement": "They agree on its sign, and span 0.52 eV (47% of ωB97M-V's).", "of_which_eV": {"spin–orbit": 0.0}}, "adiabatic_electron_affinity": {"eV": {"ωB97M-V": 1.94, "PBE0-D3(BJ)": 1.84, "r²SCAN-D4": 1.75, "B2GP-PLYP-D3(BJ)": 2.34, "CCSD(T)": 2.03}, "agreement": "They agree on its sign, and span 0.59 eV (30% of ωB97M-V's).", "of_which_eV": {"zero-point": 0.08, "spin–orbit": 0.0}}, "anion's_vertical_detachment_energy": {"eV": {"ωB97M-V": 2.29, "PBE0-D3(BJ)": 2.2, "r²SCAN-D4": 2.19, "B2GP-PLYP-D3(BJ)": 2.67, "CCSD(T)": 2.42}, "agreement": "They agree on its sign, and span 0.48 eV (21% of ωB97M-V's).", "of_which_eV": {"spin–orbit": -0.01}}, "the_ion's_relaxation_from_the_neutral's_structure_in_ωB97M-V_eV": -0.76, "the_extra_electron's_orbital_in_the_relaxed_anion_in_ωB97M-V": {"percent_on": {"Ni 3d": 86, "Ni 4s": 11}, "rms_radius_Å": 1.0, "without_that_electron_it_is_a": "triplet"}}, "breaking": {"a_threshold_is": "The least energy that an electron has to bring, for two parts at rest in their lowest forms. An ion can appear later than that, since no barrier or rate of breaking is calculated, and attachment happens only at the molecule's resonances, which aren't calculated either. A negative threshold means that the step gives out energy. To break a bond into neutrals or an ion pair, an electron usually has to excite the molecule first, which can take several eV more than the energy given. Only the breaks that are listed were calculated, and another, such as one within a ligand or the loss of H2 or HX, may need less.", "breaks": [{"parts": [{"species": "Ni(O2CH)", "name": "(formato)nickel", "spins": {"Ni(O2CH)": "doublet", "Ni(O2CH)⁺": "triplet", "Ni(O2CH)⁻": "triplet"}, "in_ωB97M-V_eV": {"adiabatic ionisation energy": 8.32, "adiabatic electron affinity": 0.8}}, {"species": "O2CH", "name": "the neutral radical of the formato ligand", "spins": {"O2CH": "doublet", "O2CH⁺": "singlet", "O2CH⁻": "singlet"}, "in_ωB97M-V_eV": {"adiabatic ionisation energy, to O2CH⁺ (rearranged)": 7.45, "adiabatic electron affinity": 3.5}, "notes": ["O2CH⁺ has 1 stretched or broken C–H bond (1.91 Å) and 1 new O–H contact at a bonding distance (0.99 Å).", "In the search's def2-SVP, the lowest form with the neutral's bonds is a triplet 4.2 eV higher, which may not be a minimum."]}], "thresholds": [{"bond dissociation energy at 0 K": "Ni(O2CH)2 → Ni(O2CH) + O2CH", "eV": {"ωB97M-V": 4.19, "PBE0-D3(BJ)": 4.09, "r²SCAN-D4": 4.21, "B2GP-PLYP-D3(BJ)": 3.91, "CCSD(T)": 4.35}, "agreement": "They agree on its sign, and span 0.44 eV (11% of ωB97M-V's).", "of_which_eV": {"zero-point": -0.19, "spin–orbit": 0.0}}, {"dissociative ionisation": "e⁻ + Ni(O2CH)2 → Ni(O2CH)⁺ + O2CH + 2 e⁻", "eV": {"ωB97M-V": 12.51, "PBE0-D3(BJ)": 12.31, "r²SCAN-D4": 12.34, "B2GP-PLYP-D3(BJ)": 12.66, "CCSD(T)": 12.77}, "agreement": "They agree on its sign, and span 0.46 eV (4% of ωB97M-V's).", "of_which_eV": {"zero-point": -0.18, "spin–orbit": -0.01}, "dissociation_energy_of_Ni(O2CH)2⁺_into_these_in_ωB97M-V_eV": 2.62}, {"dissociative ionisation": "e⁻ + Ni(O2CH)2 → Ni(O2CH) + O2CH⁺ (rearranged) + 2 e⁻", "eV": {"ωB97M-V": 11.64, "PBE0-D3(BJ)": 11.74, "r²SCAN-D4": 12.02, "B2GP-PLYP-D3(BJ)": 11.27, "CCSD(T)": 11.77}, "agreement": "They agree on its sign, and span 0.75 eV (6% of ωB97M-V's).", "of_which_eV": {"zero-point": -0.09, "spin–orbit": 0.0}, "dissociation_energy_of_Ni(O2CH)2⁺_into_these_in_ωB97M-V_eV": 1.74}, {"dissociative attachment": "e⁻ + Ni(O2CH)2 → Ni(O2CH)⁻ + O2CH", "eV": {"ωB97M-V": 3.39, "PBE0-D3(BJ)": 3.14, "r²SCAN-D4": 3.15, "B2GP-PLYP-D3(BJ)": 3.02, "CCSD(T)": 3.75}, "agreement": "They agree on its sign, and span 0.73 eV (22% of ωB97M-V's).", "of_which_eV": {"zero-point": -0.21, "spin–orbit": 0.0}, "dissociation_energy_of_Ni(O2CH)2⁻_into_these_in_ωB97M-V_eV": 5.33}, {"dissociative attachment": "e⁻ + Ni(O2CH)2 → Ni(O2CH) + O2CH⁻", "eV": {"ωB97M-V": 0.69, "PBE0-D3(BJ)": 0.76, "r²SCAN-D4": 1.01, "B2GP-PLYP-D3(BJ)": 0.3, "CCSD(T)": 0.78}, "agreement": "They agree on its sign, and span 0.71 eV (103% of ωB97M-V's).", "of_which_eV": {"zero-point": -0.13, "spin–orbit": 0.0}, "dissociation_energy_of_Ni(O2CH)2⁻_into_these_in_ωB97M-V_eV": 2.63}, {"ion pair": "e⁻ + Ni(O2CH)2 → Ni(O2CH)⁺ + O2CH⁻ + e⁻", "eV": {"ωB97M-V": 9.01, "PBE0-D3(BJ)": 8.98, "r²SCAN-D4": 9.13, "B2GP-PLYP-D3(BJ)": 9.05, "CCSD(T)": 9.2}, "agreement": "They agree on its sign, and span 0.22 eV (2% of ωB97M-V's).", "of_which_eV": {"zero-point": -0.12, "spin–orbit": -0.01}}]}], "notes": ["In ωB97M-V the lowest dissociative ionisation here is e⁻ + Ni(O2CH)2 → Ni(O2CH) + O2CH⁺ (rearranged) + 2 e⁻, at 11.64 eV. It's the lowest in the other methods too.", "Of the thresholds given, the lowest whose ion keeps its own bonds is e⁻ + Ni(O2CH)2 → Ni(O2CH)⁺ + O2CH + 2 e⁻, at 12.51 eV.", "In ωB97M-V the lowest dissociative attachment here is e⁻ + Ni(O2CH)2 → Ni(O2CH) + O2CH⁻, at 0.69 eV. It's the lowest in the other methods too."]}, "structures": [{"species": "Ni(O2CH)2", "spin": "triplet", "⟨S²⟩_in_ωB97M-V": 2.0, "spins_relaxed": ["singlet", "triplet"], "electronic_energies_of_other_low_spins_over_this_one_eV": {"singlet": {"ωB97M-V": 0.08, "PBE0-D3(BJ)": 0.1, "r²SCAN-D4": 0.03, "B2GP-PLYP-D3(BJ)": 0.28, "note": "This is a mixture of spins (⟨S²⟩ is 0.51 in ωB97M-V), so the pure singlet's gap may differ much."}}, "starts_relaxed": {"by the learned potential": 66, "by DFT": 3}, "in_ωB97X-D3(BJ)": {"parts": [{"part": "Ni", "count": 1, "Hirshfeld_charge_e": 0.55, "Hirshfeld_spin": 1.73}, {"part": "O2CH", "count": 2, "distances_Å": {"Ni–O": [2.001, 2.04]}, "Hirshfeld_charge_e": -0.27, "Hirshfeld_spin": 0.14}], "angles_degrees": {"O–Ni–O": [65, 115, 123, 166]}, "zero_point_energy_eV": 1.324, "atoms_Å": "Ni 0.000 0.000 0.000; O -1.550 -1.252 -0.185; C -1.381 -1.213 -1.441; O -0.435 -0.535 -1.920; H -2.057 -1.769 -2.101; O -0.226 1.982 0.429; C 1.017 2.007 0.626; O 1.691 0.939 0.511; H 1.519 2.945 0.894"}}, {"species": "Ni(O2CH)2⁺", "spin": "doublet", "⟨S²⟩_in_ωB97M-V": 0.8, "spins_relaxed": ["doublet", "quartet"], "electronic_energies_of_other_low_spins_over_this_one_eV": {"quartet": {"ωB97M-V": 0.65, "PBE0-D3(BJ)": 0.73, "r²SCAN-D4": 1.32, "B2GP-PLYP-D3(BJ)": 0.68}}, "starts_relaxed": {"by the learned potential": 48, "by DFT": 5}, "in_ωB97X-D3(BJ)": {"parts": [{"part": "Ni", "count": 1, "Hirshfeld_charge_e": 0.73, "Hirshfeld_spin": 1.13}, {"part": "O2CH", "count": 2, "distances_Å": {"Ni–O": [1.871, 1.871]}, "Hirshfeld_charge_e": 0.13, "Hirshfeld_spin": -0.06}], "angles_degrees": {"O–Ni–O": [69, 111, 180]}, "zero_point_energy_eV": 1.347, "atoms_Å": "Ni 0.000 0.000 0.000; O -1.618 -0.939 -0.049; C -1.165 -1.621 -1.026; O 0.018 -1.286 -1.358; H -1.731 -2.410 -1.524; O -0.019 1.288 1.357; C 1.164 1.623 1.023; O 1.617 0.940 0.048; H 1.730 2.413 1.521"}}, {"species": "Ni(O2CH)2⁻", "spin": "doublet", "⟨S²⟩_in_ωB97M-V": 0.76, "spins_relaxed": ["doublet", "quartet"], "starts_relaxed": {"by the learned potential": 26, "by DFT": 3}, "in_ωB97X-D3(BJ)": {"parts": [{"part": "Ni", "count": 1, "Hirshfeld_charge_e": 0.07, "Hirshfeld_spin": 0.93}, {"part": "O2CH", "count": 2, "distances_Å": {"Ni–O": [2.152, 2.167]}, "Hirshfeld_charge_e": -0.54, "Hirshfeld_spin": 0.03}], "angles_degrees": {"O–Ni–O": [62, 118, 180]}, "zero_point_energy_eV": 1.244, "atoms_Å": "Ni 0.000 0.000 0.000; O -1.841 -1.126 -0.202; C -1.272 -1.759 -1.122; O -0.094 -1.543 -1.497; H -1.844 -2.559 -1.636; O 0.098 1.542 1.493; C 1.276 1.759 1.120; O 1.847 1.128 0.200; H 1.846 2.560 1.637"}}], "notes_on_the_results": {"doubts": ["ωB97M-V is 0.36 eV from CCSD(T) for e⁻ + Ni(O2CH)2 → Ni(O2CH)⁻ + O2CH, so the main value is unsure.", "The singlet of Ni(O2CH)2 lies too close to its triplet to be sure of its spin.", "In the reference determinant of CCSD(T), Ni(O2CH)2⁺ is a mixture of spins (⟨S²⟩ is 0.98, against 0.75 for a pure doublet), which makes CCSD(T) and B2GP-PLYP-D3(BJ) less sure.", "The singlet of Ni(O2CH)⁻ lies too close to its triplet to be sure of its spin.", "In B2GP-PLYP-D3(BJ), Ni(O2CH)2⁺ at the neutral's structure slid away from the electronic state that it started in."]}, "run_times": ["search over shapes, conformers and spins, with the learned potential OrbMol-v2, 2 runs (5 to 9 atoms): 20 to 41 s each on 4 vCPUs (AMD EPYC, Intel Xeon).", "ωB97X-D3(BJ) relaxations of a neutral species, with its vibrations, and its single points in four functionals and with spin–orbit coupling, and its ions at that structure, its Hartree–Fock orbitals and its dipole in small fields, in PySCF (9 atoms): 1,753 s on 8 vCPUs (AMD EPYC).", "CCSD(T) in a quadruple-zeta basis, in PySCF, 6 runs (9 atoms): 2,548 to 4,342 s each on 32 vCPUs (AMD EPYC, Intel Xeon).", "search over the ions' shapes, conformers and spins, with the learned potential OrbMol-v2, 3 runs (4 to 9 atoms): 30 to 75 s each on 4 vCPUs (AMD EPYC).", "ωB97X-D3(BJ) relaxations of a cation, with its vibrations, and its single points in four functionals and with spin–orbit coupling, in PySCF (9 atoms): 1,657 s on 8 vCPUs (AMD EPYC).", "ωB97X-D3(BJ) relaxations of an anion, with its vibrations, and its single points in four functionals and with spin–orbit coupling, in PySCF (9 atoms): 1,730 s on 8 vCPUs (AMD EPYC).", "ωB97X-D3(BJ) relaxations of a neutral species, with its vibrations, and its single points in four functionals and with spin–orbit coupling, and its ions at that structure, its Hartree–Fock orbitals and its dipole in small fields, in PySCF, 2 runs (4 to 5 atoms): 156 to 581 s each on 4 vCPUs (AMD EPYC).", "CCSD(T) in a quadruple-zeta basis, in PySCF, 6 runs (5 atoms): 270 to 1,606 s each on 16 vCPUs (AMD EPYC, Intel Xeon).", "ωB97X-D3(BJ) relaxations of a cation, with its vibrations, and its single points in four functionals and with spin–orbit coupling, in PySCF, 2 runs (4 to 5 atoms): 100 to 511 s each on 4 vCPUs (AMD EPYC).", "ωB97X-D3(BJ) relaxations of an anion, with its vibrations, and its single points in four functionals and with spin–orbit coupling, in PySCF, 2 runs (4 to 5 atoms): 104 to 779 s each on 4 vCPUs (AMD EPYC).", "CCSD(T) in a quadruple-zeta basis, in PySCF, 3 runs (4 atoms): 13 to 82 s each on 4 vCPUs (AMD EPYC)."]}